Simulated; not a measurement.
{"formula": "Cs2PuO2F4", "space_group": "C2/m", "property": "magnetic ground state among collinear orders", "method": {"name": "r²SCAN+U (U = 1 eV on Pu)", "program": "dft", "known_error": "Our tests don't give its error for the magnetic order of a compound of Np or Pu, and it can choose the wrong order, or give one to a crystal that really has none."}, "notes": ["The moments are spins alone, and a site's is that within a sphere whose radius is about 0.4 of its atom's shortest bond.", "The values with spin–orbit coupling rest on a further run, with no atom moved and the spins started along c. All the others leave it out. A small change in an actinide's spin doesn't show that the coupling matters little.", "The moments on plutonium are the spins alone, without the orbital moment, which opposes the spin and is usually as large or larger. The real moments on plutonium, and their order, may be quite different, or they may vanish."], "caution": "Some of these results are doubtful; see the notes after them.", "values": {"magnetic_order": "ferromagnetic", "kind_of_order_is_decided_in_this_method": false, "net_moment_μB_per_formula_unit": 2.0, "magnetisation_T": 0.13, "site_moments_μB": {"Pu": 1.67, "O": -0.11}, "with_spin_orbit": {"sizes_of_spin_moments_μB": {"Pu": 1.53}, "net_spin_moment_μB_per_formula_unit": 1.87}, "without_it_on_the_same_k_points": {"sizes_of_spin_moments_μB": {"Pu": 1.67}, "net_spin_moment_μB_per_formula_unit": 2.0}, "list_of_orders": [{"order": "parallel spins", "energy_meV_per_magnetic_atom": 0}, {"order": "spins opposed in none of the Pu–Pu pairs at 4.93 Å and all at 6.45 Å", "energy_meV_per_magnetic_atom": 0.1}, {"order": "spins opposed in all of the Pu–Pu pairs at 4.93 Å and none at 6.45 Å", "energy_meV_per_magnetic_atom": 0.1}, {"order": "spins opposed in none of the Pu–Pu pairs at 4.93 Å and half at 6.45 Å", "energy_meV_per_magnetic_atom": 0.1}]}, "structure": {"cell": {"a": 11.016, "b": 6.718, "c": 4.926, "beta": 90.91}, "sites": [["Cs", "4i", 0.3395, 0, 0.7018], ["Pu", "2a", 0, 0, 0], ["O", "4i", 0.1255, 0, 0.2277], ["F", "8j", 0.0927, 0.2424, 0.7831]], "relaxed_in": "r²SCAN+U (U = 1 eV on Pu)", "starting_structure": "a calculated one, made by putting other elements into a structure from the Materials Project or the Crystallography Open Database and relaxing it with the learned potential PET-OMat"}, "ground_state": {"method": "r²SCAN+U", "program": "dft", "energy_above_hull_meV_per_atom": 0}, "notes_on_the_results": {"notes": ["By their coarse meshes of k-points, the list's energies can be several meV off.", "The lowest orders that were compared lie within 1 meV per magnetic atom of each other, so in this method the crystal would order only below about 10 K, if at all, unless other pairs of spins couple more strongly.", "The magnetic order is undecided, since the lowest states are too close to rank with confidence. One of them has opposed spins and no net moment, and the values are for another.", "This is the lowest state found from seven collinear starts. The list's distances and energies, per Pu, are from rougher runs with fewer k-points, on the structure relaxed from parallel spins. With the full k-points, and relaxed only where that promised a gain, the best other state lies within 0.1 meV per Pu of it. The list leaves out further states, from +0.2 up.", "The electrons with a U may settle in several states, and this is the lowest that a search found in this cell."]}}